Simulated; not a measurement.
{"material": "amorphous Ge₂₉Sb₂₄Se₃₇Te₁₀", "family": "infrared chalcogenide glasses", "design": {"base": "Se", "second": "Ge", "second_percent": 29, "third": "Te", "third_percent": 10, "fourth": "Sb", "fourth_percent": 24}, "nominal_atomic_percent": {"Ge": 29.0, "Sb": 24.0, "Se": 37.0, "Te": 10.0}, "method": "One cell of this glass, which learned potentials quenched from the melt and DFT then relaxed. One cell's values scatter about the glass's. The melts were cooled under a load, which was chosen to bring six trial glasses near their measured densities. So fast a quench leaves more disorder than a real glass has, and the composition may really crystallise or unmix. VASP then calculated the cells in r²SCAN+rVV10 at one k-point, without spin. A cell counts as relaxed if no force is over 0.15 eV/Å. A learned potential proposes how the ions follow a strain or a field, and directions in which it slides are pinned. That can leave one cell's modulus a fifth too high. The moduli are Voigt's averages, an upper bound. Neighbours are counted within 0.4 Å of the sum of their covalent radii but not across four-membered rings, and their means are over the atoms. The mean bond length averages each kind of bond's median. The formation energy is from the elements' crystals and molecules, whose runs had their own cutoff and k-meshes, with no correction. The electrons' responses are plain r²SCAN's. The spectrum is of independent electrons on a finer mesh, with the empty bands raised by HSE06's shift. Tauc's line is fitted where α is 100,000 to 400,000 per cm. The index is at 1550 nm, from that spectrum alone. The index leaves out the defects' absorption, below the Tauc gap or under 0.25 eV in r²SCAN. A nearly gapless cell's index can be a fifth from the others'.", "check_against_measurements": {"summary": "Against measurements on chalcogenide films and glasses, this method's mean error, and its root-mean-square error in a change, were: density 3% low and 4% (32 cases, and 1 with no value); Young's modulus 14% low and 20% (32 cases); index 7% high and 11% (18 cases); dielectric constant κ 4% high and 24% (8 cases, and 2 with no value); Tauc gap 22% low and 29% (27 cases). Over amorphous materials of all sorts, they were 1% high and 2% for 50 bond lengths, and 1% high and 13% for 53 coordination numbers. Between like materials the Tauc gap did no better than predicting no change. There were too few cases to judge dielectric constant κ. No formation energy or thermal conductivity was compared.", "properties": {"density": {"bar": "met", "least_change_taken_as_resolved": "10%"}, "Young's modulus": {"bar": "missed, with an error in a change of 20%, against a bar of 13% and 44% for predicting no change", "least_change_taken_as_resolved": "22%"}, "refractive index": {"bar": "missed, with an error in a change of 11%, against a bar of 3.5% and 22% for predicting no change", "least_change_taken_as_resolved": "13%"}, "mean bond length": {"bar": "missed, with an error in a change of 2.7% among films, against a bar of 2% and 22% for predicting no change", "least_change_taken_as_resolved": "4%"}, "mean coordination number": {"bar": "missed, with an error in a change of 13% (15% among films), against a bar of 10% and 69% for predicting no change", "least_change_taken_as_resolved": "17%"}}, "failed": {"Tauc gap, between like materials": "an error in a change of 29%, against a bar of 9% and 24% for predicting no change"}}, "atoms_in_the_cell": {"Ge": 29, "Sb": 24, "Se": 37, "Te": 10}, "density_g_per_cm3": 5.244, "youngs_modulus_gpa": 26.905, "mean_coordination": 2.88, "mean_bond_length_angstrom": 2.602, "formation_energy_ev_per_atom": -0.071, "bulk_modulus_gpa": 18.46, "shear_modulus_gpa": 10.701, "failures": [], "structure_from_the_learned_potential": {"cubic_cell_side_angstrom": 14.261, "positions_angstrom": {"Ge": [[9.702, 6.634, 14.104], [1.834, 9.142, 5.145], [8.807, 0.579, 7.691], [0.915, 6.684, 14.185], [1.31, 9.668, 2.716], [9.995, 11.692, 12.597], [12.16, 2.278, 8.633], [14.207, 9.561, 8.379], [4.603, 12.415, 11.087], [11.913, 10.815, 4.363], [7.297, 4.629, 2.483], [9.44, 4.19, 13.689], [2.355, 2.531, 1.292], [10.167, 0.501, 10.878], [5.85, 6.752, 5.307], [2.193, 4.525, 13.992], [11.561, 7.772, 7.023], [14.233, 0.69, 3.525], [9.184, 2.71, 10.293], [1.27, 10.972, 6.746], [0.718, 6.857, 5.4], [10.062, 8.175, 3.258], [6.541, 8.186, 8.711], [5.39, 11.023, 5.411], [3.604, 6.495, 8.138], [4.254, 8.825, 5.666], [9.96, 9.254, 8.375], [9.293, 6.47, 4.909], [11.896, 0.42, 14.257]], "Sb": [[4.242, 6.574, 2.477], [5.443, 1.017, 5.45], [6.227, 9.11, 12.705], [13.065, 4.036, 1.518], [3.159, 8.168, 13.202], [0.266, 2.961, 7.583], [2.308, 0.529, 9.499], [7.686, 12.932, 2.307], [1.5, 2.777, 12.044], [12.064, 11.428, 1.652], [5.896, 0.821, 13.804], [3.546, 13.515, 2.461], [11.627, 6.695, 1.656], [4.571, 5.754, 14.0], [0.956, 11.95, 10.924], [9.665, 8.626, 12.235], [11.799, 12.614, 7.519], [12.656, 8.987, 12.275], [13.418, 8.793, 0.855], [2.837, 6.022, 10.637], [7.716, 13.561, 5.669], [4.1, 3.456, 10.931], [0.208, 4.801, 10.422], [11.147, 3.118, 3.49]], "Se": [[7.594, 2.41, 8.574], [10.158, 11.361, 5.89], [9.545, 14.19, 13.13], [0.111, 1.513, 1.125], [9.665, 10.77, 0.624], [6.835, 11.681, 7.196], [6.598, 10.819, 3.345], [6.19, 12.589, 0.152], [2.883, 11.894, 12.683], [5.077, 3.895, 2.595], [2.621, 1.524, 3.532], [12.091, 10.526, 9.23], [0.764, 0.391, 7.42], [13.681, 7.241, 8.089], [10.813, 5.59, 6.511], [7.847, 3.604, 12.001], [8.677, 3.015, 1.358], [3.271, 0.698, 14.225], [9.198, 13.155, 9.411], [3.585, 12.546, 8.934], [11.001, 4.08, 9.698], [6.14, 0.786, 2.901], [3.72, 2.461, 8.526], [13.64, 12.091, 5.568], [5.906, 5.873, 7.759], [1.219, 9.446, 10.421], [12.34, 8.463, 4.72], [8.005, 4.454, 4.737], [5.583, 0.327, 11.268], [12.486, 0.56, 10.342], [9.898, 7.343, 9.997], [3.973, 8.918, 8.1], [10.867, 1.384, 6.764], [7.845, 8.152, 5.839], [6.331, 10.81, 10.751], [13.418, 6.191, 12.452], [2.665, 5.523, 6.217]], "Te": [[0.904, 12.275, 2.144], [1.527, 5.98, 2.826], [11.217, 0.363, 2.692], [6.171, 6.889, 11.07], [11.78, 3.05, 13.347], [7.66, 7.086, 1.5], [13.746, 3.309, 4.721], [12.848, 11.918, 12.796], [3.617, 9.474, 1.466], [3.631, 13.042, 5.43]]}}, "structure_relaxed_by_dft": {"cubic_cell_side_angstrom": 14.296, "positions_angstrom": {"Ge": [[9.679, 6.545, 14.132], [1.863, 9.202, 5.278], [8.956, 0.537, 7.61], [0.895, 6.864, 14.13], [1.324, 9.519, 2.801], [10.291, 11.585, 12.538], [12.235, 2.291, 8.587], [14.275, 9.606, 8.48], [4.67, 12.47, 11.113], [11.888, 10.899, 4.386], [7.247, 4.626, 2.458], [9.392, 4.128, 13.637], [2.285, 2.565, 1.294], [10.206, 0.504, 10.85], [5.881, 6.679, 5.54], [2.062, 4.628, 14.02], [11.647, 7.818, 6.948], [14.196, 0.778, 3.479], [9.17, 2.672, 10.247], [1.274, 11.08, 6.853], [0.719, 6.931, 5.567], [9.958, 8.231, 3.199], [6.622, 8.239, 8.924], [5.409, 11.004, 5.456], [3.628, 6.549, 8.294], [4.271, 8.798, 5.804], [10.004, 9.208, 8.371], [9.303, 6.52, 4.904], [11.79, 0.363, 14.245]], "Sb": [[4.28, 6.707, 2.476], [5.509, 0.993, 5.406], [6.173, 9.287, 12.981], [13.108, 3.888, 1.356], [3.273, 8.348, 13.274], [0.379, 3.08, 7.748], [2.383, 0.498, 9.572], [7.696, 12.929, 2.346], [1.523, 2.747, 12.088], [12.036, 11.424, 1.591], [5.849, 0.892, 13.873], [3.432, 13.5, 2.421], [11.568, 6.664, 1.716], [4.512, 5.791, 14.037], [1.015, 11.859, 10.95], [9.697, 8.5, 12.226], [11.919, 12.624, 7.617], [12.615, 8.801, 12.339], [13.34, 8.794, 0.874], [2.619, 5.992, 10.696], [7.796, 13.529, 5.642], [4.092, 3.545, 10.971], [0.141, 4.57, 10.34], [11.101, 3.223, 3.29]], "Se": [[7.63, 2.28, 8.471], [10.187, 11.382, 6.041], [9.498, 14.028, 12.995], [0.042, 1.43, 1.001], [9.691, 10.759, 0.57], [6.841, 11.754, 7.23], [6.672, 10.775, 3.423], [6.212, 12.696, 0.162], [2.949, 11.909, 12.691], [5.008, 3.933, 2.65], [2.552, 1.544, 3.505], [12.117, 10.506, 9.325], [0.791, 0.448, 7.548], [13.78, 7.271, 8.008], [10.954, 5.617, 6.374], [7.8, 3.618, 11.914], [8.563, 2.978, 1.28], [3.228, 0.735, 14.247], [9.303, 13.163, 9.324], [3.757, 12.643, 8.908], [10.917, 4.066, 9.526], [6.21, 0.827, 2.892], [3.744, 2.478, 8.58], [13.675, 12.134, 5.563], [5.94, 5.878, 8.031], [1.209, 9.318, 10.561], [12.378, 8.539, 4.669], [8.042, 4.473, 4.708], [5.595, 0.372, 11.329], [12.53, 0.566, 10.319], [9.957, 7.243, 9.952], [4.028, 8.976, 8.268], [11.037, 1.285, 6.688], [7.882, 8.122, 6.021], [6.452, 10.911, 10.953], [13.309, 6.253, 12.631], [2.717, 5.586, 6.352]], "Te": [[0.904, 12.278, 2.267], [1.524, 6.384, 2.745], [11.151, 0.423, 2.657], [6.325, 7.019, 11.338], [11.654, 2.936, 13.084], [7.638, 7.114, 1.491], [13.74, 3.467, 4.337], [13.134, 12.149, 12.907], [3.7, 9.619, 1.513], [3.705, 13.088, 5.424]]}}, "run_times": ["melt and quench on a learned NEP in LAMMPS, and an anneal on PET-MAD-S 1.6, 6 runs (100 atoms): 885 to 1,285 s each on 4 vCPUs (AMD EPYC).", "r²SCAN+rVV10 relaxation in VASP, 6 runs (100 atoms): 468 to 1,373 s each on 16 vCPUs (AMD EPYC, Intel Xeon).", "r²SCAN response to a field in VASP, 3 runs (100 atoms): 2,079 to 4,504 s each on 16 vCPUs (AMD EPYC, Intel Xeon).", "r²SCAN+rVV10 force constants in VASP, 3 runs (100 atoms): 511 to 601 s each on 16 vCPUs (AMD EPYC, Intel Xeon).", "r²SCAN+rVV10 elastic constants in VASP, 6 runs (100 atoms): 945 to 1,595 s each on 16 vCPUs (AMD EPYC, Intel Xeon).", "HSE06 levels in VASP, 4 runs (100 atoms): 144 to 282 s each on 16 vCPUs (AMD EPYC).", "r²SCAN optical spectrum in VASP, 4 runs (100 atoms): 590 to 811 s each on 16 vCPUs (AMD EPYC).", "r²SCAN response to a field in VASP, with no result: 8,765 s on 16 vCPUs (AMD EPYC)."]}